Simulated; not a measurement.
{"formula": "Ba3CdTa2O9", "space_group": "P-3m1", "property": "point defect", "of": {"defect": "Li on Cd's site"}, "method": {"name": "r²SCAN supercell at one k-point, searched from several starting structures in PBEsol, relaxed in VASP, given its energies by single points in our DFT code, corrected for its size, and set against HSE06's band edges", "program": "VASP 6.6.1 for the supercells' structures, with our DFT code for their energies, our DFT code for the band edges and the permittivity, and pydefect 0.10.1 for the correction", "known_error": "Twenty-four acceptors' levels were 0.26 eV from measured ones on average, and mostly too deep; formation energies were 0.5 eV off for Schottky and Frenkel pairs, nearly all in halides, and a like calculation of neutral oxygen vacancies was 0.8 eV off. All those tests but the oxygen vacancies' had VASP's energies for the supercells, and not our DFT code's. The cells weren't relaxed again in our DFT code, which would usually change the energies only slightly."}, "notes": ["Charges from +1 to −1 were calculated, in a supercell of 90 atoms whose images lie 10.2 Å apart. There, at one mean-value k-point, away from Γ, VASP relaxed nine defect structures with PBEsol, and then, with r²SCAN, the best at each charge that the defect held. A relaxation stops, often at its first step in the second functional, once it is predicted to gain under 4 meV more in the first or 8 meV in the second, and that gain is counted. One that runs out of steps may have up to 50 meV left. The size correction (after Kumagai and Oba) uses a static permittivity of 32 to 52 by axis.", "This Li has no valence electron left to give once the defect's charge is −1, so at +1 the further holes are on the host's atoms. Only the nearest neighbours are listed, so longer bonds may be left out. In such a compound of Ta, HSE06's gap may be too wide as well as too narrow, and the levels' depths err with it. The edges' error also passes into the formation energies of charged states, and of those with a shallow or localised carrier.", "The remaining notes are on the crystal's structure and ground state.", "In a wide-gap oxide of Ti, V, Nb, Ta, Mo or W, the gap in r²SCAN is typically 0 to 15% below the measured edge of absorption, by our tests.", "With spin–orbit coupling a gap in r²SCAN is usually too narrow, so it needn't be nearer the real one than the gap without."], "values": {"host_band_gap_eV": 5.09, "stable_charges": null, "transition_levels": [{"charges": "+1/-1", "above_valence_band_eV": null, "below_conduction_band_eV": null}], "formation_energy_with_fermi_level_at_valence_band_top_eV": {"+1": null, "-1": 2.01}, "formation_energy_with_fermi_level_in_mid_gap_eV": -0.53, "growth_for_these_energies": {"favours_the_defect": "most", "chemical_potentials_from_elements_at_0_K_eV": {"Li": -2.42, "Cd": -1.6}, "in_equilibrium_with": ["O₂ gas at 1000 K and 1 bar", "solid Li₂O from the Materials Project", "solid LiBa₃TaO₆ (structure by analogy)", "solid LiBa₄Ta₃O₁₂ from the Materials Project"]}}, "structure": {"cell": {"a": 5.885, "c": 7.273}, "sites": [["Ba", "1a", 0, 0, 0], ["Ba", "2d", "1/3", "2/3", 0.3369], ["Cd", "1b", 0, 0, 0.5], ["Ta", "2d", "1/3", "2/3", 0.832], ["O", "3e", 0.5, 0, 0], ["O", "6i", 0.1767, 0.8233, 0.6864]], "relaxed_in": "r²SCAN", "starting_structure": "a calculated one from the Materials Project"}, "ground_state": {"method": "r²SCAN", "program": "our DFT code", "energy_above_hull_meV_per_atom": 0, "magnetic_order": "none"}, "notes_on_the_results": {"notes": ["Aligned by the mean electrostatic potential, HSE06's valence-band top lies 0.74 eV below r²SCAN's, and its conduction-band bottom 0.28 eV above r²SCAN's, whose gap is 4.07 eV with the supercell's settings. These values leave out spin–orbit coupling, which narrows the ground state's gap by 0.14 eV. Unless it is said below, a deep level stays put while those edges move, so its depth changes by that edge's shift.", "The formation energies and levels are from single points in our DFT code with r²SCAN, at the same k-point, on the structures that VASP relaxed: the perfect cell's and the defect's at charges of +1 and −1, and also as the trapped hole distorts it. The elements' energies are our DFT code's too, as the chemical potentials are. The structures, the spins, the orbitals that decide which states count and the relaxation that follows a capture are VASP's. So are r²SCAN's own gap and band edges above.", "At a charge of −1, it has 6 O at 2.18 to 2.28 Å, where Cd had 6 O at 2.25 Å. At a charge of +1, it has 5 O at 1.98 to 2.43 Å, where Cd had 6 O at 2.25 Å (of which 1 O is now 2.74 Å away), and lies 0.3 Å off the site, and 2 O atoms have moved 0.7 Å off their sites, and two O have formed a bond of 1.54 Å.", "The following capture's numbers are only for information, and aren't settled, since one of its two states is never stable. At a charge of 0 the defect can capture an electron from the conduction-band bottom, which frees 4.20 eV. The atoms then move, by 3.6 amu^½ Å in mass-weighted distance, and give 1.48 eV to phonons, so the emission peaks at 2.72 eV. Of that relaxation, 0.34 eV is the correction for the cell's size, mostly for the ions' polarisation beyond it. The motion and its forces are only those within the cell. By the forces that set off that motion, the phonons' mean energy is 49 meV, and so the Huang–Rhys factor is 30. That makes the band 0.63 eV wide at half its height in the cold, and 0.74 eV at 300 K. The two states' parabolas cross 1.2 eV up, which is the classical barrier to capture without light. Any error in HSE06's gap passes into these energies. This capture is at the level (0/−1), 0.89 eV above the valence-band top and 4.20 eV below the conduction-band bottom. That isn't among the levels above, since the state at a charge of 0 misses being stable by 0.04 eV where it comes nearest. In that state the hole traps itself. 63% of its orbital is on one O, with 23% on another O nearby. The first O's bond to Ta, of 1.91 Å, lengthens by 0.15 Å, its bond to Li, of 2.18 Å, lengthens by 0.12 Å, and its 4 bonds to Ba, of 2.86 to 2.93 Å, change by between −0.04 and +0.15 Å. Farther out, one O at 2.77 Å moves most, by 0.32 Å inwards. Stiff modes rule the phonons' mean energy, so the Huang–Rhys factor is a lower bound. In our tests in GaN, this method's emission peaks were 0.15 to 0.9 eV too low.", "With the Fermi level at the valence-band top, the formation energy is 1.12 eV at a charge of 0. By these runs that charge is never stable.", "O₂ is taken as no richer than at 1000 K and 1 bar, and all else is at 0 K. With the Fermi level less than 3.08 eV below the conduction-band bottom its energy is below zero, so it would form until it had pushed the Fermi level back.", "With two or more holes, this defect may have a lower structure than the search found, since two O atoms can then bond, and not every pair was tried. So the values that this is likeliest to change aren't given, and the others are for the structures that were found."]}, "run_times": {"this_property": ["Our DFT code, r²SCAN single point (15 atoms, 4×4×4 k-mesh): 4 s on 4 vCPUs (AMD EPYC 9R45).", "Our DFT code, HSE06 single point with band energies (15 atoms, 36 k-points, bands at 3 k-points): 76 s on 16 vCPUs (Intel Xeon).", "Our DFT code, r²SCAN single point with band energies (15 atoms, 100 k-points, bands at 4 k-points): 16 s on 4 vCPUs (Intel Xeon).", "Our DFT code, r²SCAN DFPT Γ-point phonons, permittivity and Born charges with their ground state (15 atoms, 4×4×4 k-mesh, further k-points of its own for the field's response): 34 s on 16 vCPUs (AMD EPYC).", "pydefect, finite-size charge corrections, 13 runs: 1 to 5 s each on 4 vCPUs (AMD EPYC), summing to 29 s.", "Our DFT code, r²SCAN single point, 4 runs (90 atoms, 1 k-point): from 68 s to 99 s (both of those: charged cell) on 4 vCPUs (Intel Xeon), summing to 5.2 min.", "Our DFT code, r²SCAN single point with band energies (15 atoms, 100 k-points, bands at 16 k-points): 23 s on 4 vCPUs (Intel Xeon).", "Its runs, timed or not, include those on the perfect crystal, and any on an element, but not those behind its hull of competing phases."]}}